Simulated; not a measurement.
{"step": "CH2C(O)CHCC* → CCCHCO* + CH2*", "face": "Ru(10-11)", "about": "Part of a network of reactions for the thermal atomic layer deposition of Ru on itself. The slab was cut from the crystal at rev-vdW-DF2's lattice (a = 2.711, c = 4.276 Å), and is 6.5 Å thick, with its lowest 50% of atoms held. In rev-vdW-DF2 its surface energy is 10% above that of the lowest face that was tried, (0001). In rev-vdW-DF2's tests of this slab with Cl, CO and an adatom, a finer k-mesh than the energies' moved an energy of adsorption by up to 0.02 eV (1.0%), a wider cell (where the site was the same) by 0.008 eV (0.4%), and more held layers by 0.09 eV (4.8%), where the percentages are of those energies' mean size.", "method": "Plane-wave PAW DFT in our DFT code. rev-vdW-DF2 made the structures and vibrations, from starts that learned potentials proposed, and r²SCAN+rVV10, optB88-vdW and RPBE are single points on those structures. optB88-vdW is close kin to rev-vdW-DF2, so their agreement shows little, and RPBE has no dispersion, so it binds large fragments too weakly. A star marks what is adsorbed. Each fragment is alone in its cell on a clean face, where a film that grows is crowded and rough. Energies are electronic, with no zero-point energy unless they say so. The slab is Ru56, with its lowest 28 atoms held, in a cell of 0.93 nm² by 22.5 Å, with a dipole correction. Its k-mesh is 2×2 shifted for structures and 3×3 for energies, which are extrapolated from a Gaussian smearing of 0.2 eV. Each energy had a search for lower electronic states. rev-vdW-DF2's also tested for a magnet, and the other methods have spin only where it found one. Wavenumbers are with the slab held still, so by the reduced mass the stretch of a bond to one of its atoms is too low, by up to about half where that atom is much the lighter. Reactants and products are each at their lowest found, and apart, from runs that aren't among those timed here. Atoms count as bonded within 1.22 times the sum of their covalent radii plus 0.1 Å, and hollows of different stacking aren't told apart.", "search": "The learned potential PET-MAD began 18 scans and 40 guesses with the bonds half made, and refined the lowest, which it also tried at 24 other places. Another learned potential climbed from 32 copies of the lowest tops. DFT tried 3 of the lowest paths, and a lower one may exist. Moves between sites and conformers are taken to be faster than the step. One calculator jumped between all these structures, which is the likely cause of any warning on its trajectory's energy.", "known_errors": ["Against 15 barriers of small molecules on Ru, Rh, Ir and NiAl, derived from measurements (three are those of functionals that match molecular beams, one of them RPBE), the mean absolute error was 0.41 eV (46% of the mean size) in rev-vdW-DF2, 0.50 (55%) in r²SCAN+rVV10, 0.35 (39%) in optB88-vdW and 0.16 (18%) in RPBE. On average rev-vdW-DF2 put the 7 from the gas 0.56 eV (77%) too low, the 5 splittings on the surface 0.29 eV (31%) too low and the 3 recombinations 0.28 eV (22%) too high. In rev-vdW-DF2, 29 differences between them of over 0.2 eV (0.87 on average) were 58% off, and 86% had the right sign. So rev-vdW-DF2 missed our pass mark (0.2 eV and 25%, with differences under 50% off and 85% right in sign). RPBE met it. Trends between faces are barely tested. No measured case had a halogen, a precursor or a large ligand, or was on Mo or a silicide.", "A random 162 steps were searched again on PET-MAD alone, about three times as hard and from another seed. In rev-vdW-DF2 its top was over 0.1 eV lower (about 14% of a typical barrier) in 24, and that much higher in 11. Only 10 of the lower ones were converged saddles that lead to the products, and those were at most 0.5 eV lower.", "As a test of the program alone, VASP made r²SCAN+rVV10 single points on the same structures for 1099 steps of smaller fragments without spin. Its barriers differed from our DFT code's by a mean 0.004 eV (0.6% of their mean size), and by at most 0.03."], "outcome": "The top is a saddle that was converged on DFT's forces, with a negative curvature along its mode. DFT relaxations from its two sides gave the structures before and after it. Those could stop at 0.05 eV/Å, so either may be a shelf and no true minimum.", "top_above_the_reactants_eV": {"rev-vdW-DF2": 0.98, "r²SCAN+rVV10": 1.06, "optB88-vdW": 1.07, "RPBE": 1.04, "range": "0.09 eV, 9% of their mean size (0.09 eV without RPBE)"}, "reaction_energy_eV": {"rev-vdW-DF2": 0.11, "r²SCAN+rVV10": 0.08, "optB88-vdW": 0.2, "RPBE": 0.09, "range": "0.12 eV, 100% of their mean size (0.12 eV without RPBE)", "signs": "agree"}, "rates": {"about": "By transition-state theory, at kT/h over the highest in free energy of the top and the two sides, with no tunnelling, diffusion or count of equivalent paths. Where two fragments meet, a constant is per site, and is to be multiplied by both coverages. The adsorbate's atoms vibrate harmonically on a rigid slab, with imaginary modes and those under 50 cm⁻¹ raised to that, which understates the entropy of what is loosely bound.", "°C": [200, 300, 400], "forward": {"rev-vdW-DF2_zero_point_change_to_the_top_eV": -0.13, "rev-vdW-DF2_prefactor_over_the_top_at_300_°C_per_s": "9.2e+12", "log10_rate_constant_per_s": {"rev-vdW-DF2": [3.8, 5.5, 6.7], "r²SCAN+rVV10": [3.0, 4.8, 6.1], "optB88-vdW": [2.9, 4.7, 6.0], "RPBE": [3.2, 4.9, 6.2], "range": [0.9, 0.8, 0.7], "range_without_RPBE": [0.9, 0.8, 0.7]}}, "backward": {"rev-vdW-DF2_zero_point_change_to_the_top_eV": 0.02, "rev-vdW-DF2_prefactor_over_the_top_at_300_°C_per_s": "5.6e+12", "log10_rate_constant_per_s": {"rev-vdW-DF2": [3.2, 4.9, 6.1], "r²SCAN+rVV10": [2.1, 4.0, 5.3], "optB88-vdW": [3.3, 4.9, 6.1], "RPBE": [2.4, 4.2, 5.5], "range": [1.2, 0.9, 0.8], "range_without_RPBE": [1.2, 0.9, 0.8]}}}, "in_rev-vdW-DF2": {"apart": {"CH2C(O)CHCC*": "C to 4 Ru; C to 2 Ru; C to 1 Ru (×2); O to 1 Ru", "CH2*": "C to 3 Ru; H to 1 Ru", "CCCHCO*": "C to 3 Ru (×2); C to 2 Ru; C to 1 Ru; O to 1 Ru"}, "along_the_path": {"before": {"eV_against_the_top_on_the_structures_mesh": -0.92, "parting_C5–C6_Å": 1.43, "bonded": "C to 4 Ru; C to 2 Ru; C to 1 Ru (×3); O to 1 Ru"}, "top": {"eV_against_the_top_on_the_structures_mesh": 0.0, "parting_C5–C6_Å": 2.0, "bonded": "C to 4 Ru; C to 2 Ru; C to 1 Ru (×2); C to 3 Ru; O to 1 Ru"}, "after": {"eV_against_the_top_on_the_structures_mesh": -0.44, "parting_C5–C6_Å": 2.76, "bonded": "C to 4 Ru; C to 2 Ru (×2); C to 1 Ru; C to 3 Ru; H to 1 Ru; O to 1 Ru"}}, "at_the_top": {"bonds_to_the_slab_Å": {"C1–Ru(s)": [2.03, 2.06, 2.34, 2.39], "C2–Ru(s)": [2.04, 2.17], "C3–Ru(s)": [2.21], "C5–Ru(s)": [2.06], "C6–Ru(s)": [2.12, 2.16, 2.38], "O9–Ru(s)": [2.16]}, "own_bonds_Å": {"C1–C2": 1.39, "C2–C3": 1.42, "C3–H4": 1.09, "C3–C5": 1.49, "C6–H7": 1.1, "C6–H8": 1.14, "C5–O9": 1.28}, "bader_charge_e": -1.45, "bader_charges_e": {"C1": -0.45, "C2": -0.28, "C3": -0.07, "H4": 0.07, "C5": 0.66, "C6": -0.42, "H7": 0.09, "H8": -0.0, "O9": -1.05}, "work_function_eV": {"clean": 5.2, "with_it": 4.89}, "d_band_centre_of_the_bonded_atoms_when_clean_eV": -1.38, "largest_move_of_a_slab_atom_Å": 0.15, "wavenumbers_cm-1": "386i 146 176 259 286 309 352 387 406 465 484 518 529 552 668 728 765 863 931 1026 1218 1324 1343 1416 2551 2971 3045", "structure_Å": "C1 0.00 0.00 0.96; C2 0.00 -1.29 1.48; C3 1.00 -2.20 1.90; H4 1.80 -1.91 2.59; C5 0.69 -3.63 1.61; C6 2.49 -4.48 1.51; H7 2.39 -5.20 2.34; H8 3.04 -3.57 1.93; O9 -0.37 -4.20 2.04; Ru(s) 1.27 1.11 -0.21; Ru(s) 1.31 -1.62 -0.21; Ru(s) -1.45 -1.61 0.08; Ru(s) -1.38 1.17 0.05; Ru(s) 1.29 -4.33 -0.23; Ru(s) 3.59 -2.97 0.03; Ru(s) 3.48 -5.70 0.02; Ru(s) -1.37 -4.38 0.14"}}, "run_times": ["a search for a fragment's poses with the learned potential PET-MAD (65 atoms): 489 s on 16 vCPUs (AMD EPYC).", "a search for a step's saddles with the learned potential PET-MAD (65 atoms): 958 s on 16 vCPUs (AMD EPYC).", "rev-vdW-DF2 search for a saddle and its ends in our DFT code, with the learned potential PET-MAD choosing the steps (65 atoms): 585 s on 16 vCPUs (AMD EPYC).", "rev-vdW-DF2 relaxation of a slab in our DFT code (56 atoms): 27 s on 16 vCPUs (AMD EPYC).", "rev-vdW-DF2 single point on a slab in our DFT code, with a search for lower electronic states, 3 runs (56 to 65 atoms): 19 to 1,090 s each on 16 vCPUs (AMD EPYC, Intel Xeon).", "r²SCAN+rVV10 single point on a slab in our DFT code, with a search for lower electronic states, 2 runs (56 to 65 atoms): 134 to 421 s each on 16 vCPUs (AMD EPYC, Intel Xeon).", "optB88-vdW single point on a slab in our DFT code, with a search for lower electronic states, 2 runs (56 to 65 atoms): 45 to 57 s each on 16 vCPUs (AMD EPYC, Intel Xeon).", "RPBE single point on a slab in our DFT code, with a search for lower electronic states, 2 runs (56 to 65 atoms): 65 to 104 s each on 16 vCPUs (Intel Xeon).", "searches for saddles and their ends with a learned potential, and not DFT (65 atoms): 13 s on one shared H100.", "rev-vdW-DF2 force constants of an adsorbate by finite differences in our DFT code, 2 runs (65 atoms): 342 to 365 s each on 16 vCPUs (AMD EPYC)."]}